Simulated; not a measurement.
{"formula": "ErAu2", "space_group": "I4/mmm", "property": "relaxed structure and ground state", "method": {"name": "MS2", "program": "VASP 6.6.1", "in_general": "The crystal is relaxed with density functional theory in VASP, a plane-wave PAW code, using MS2, a meta-GGA functional, with spin. DFT starts from a learned potential's guess (PET-MAD or PET-OMat) where that lies near the starting structure, and from the starting structure too where the guess goes far. A few collinear magnetic orders are tried wherever a moment survives, and the relaxation keeps the starting symmetry unless such an order lowers it. All this is at 0 K, for perfectly ordered crystals, without zero-point energy, spin–orbit coupling, a Hubbard U or long-range dispersion forces. VASP gives the energies, forces and stresses, and our own optimiser moves the atoms and the cell, with the stress corrected for the finite cutoff. In our tests, runs on one structure settled in states up to 0.17 eV per atom apart, and volumes were up to 8% too small.", "caveats": ["Holding 4f in the core can leave false steps in formation energy against La and Lu, which keep it in the valence. We haven't measured them in MS2. A frozen 4f shell overstates the lanthanides' contraction. In our r²SCAN tests against measured cells, insulators' volumes were typically 2% too large with Pr or Nd and 1 to 2% too small with Dy to Tm, against 0.5% too large with Y, La or Lu.", "Our PAW files hold the 4f electrons of Er in the core, as those of a trivalent ion, so its 4f moments and levels are left out unless a method treats that shell by name."]}, "notes": ["Er is calculated as trivalent, with its 4f electrons held in the core, so their moment and levels are left out.", "Holding 4f in the core can leave false steps in formation energy against La and Lu, which keep it in the valence. We haven't measured them in MS2. A frozen 4f shell overstates the lanthanides' contraction. In our r²SCAN tests against measured cells, insulators' volumes were typically 2% too large with Pr or Nd and 1 to 2% too small with Dy to Tm, against 0.5% too large with Y, La or Lu."], "structure": {"cell": {"a": 3.643, "c": 8.866}, "sites": [["Er", "2a", 0, 0, 0], ["Au", "4e", 0, 0, 0.334]], "relaxed_in": "MS2", "starting_structure": "a measured one from the Crystallography Open Database", "before_relaxation": {"space_group": "I4/mmm", "cell": {"a": 3.662, "c": 8.92}, "sites": [["Er", "2a", 0, 0, 0], ["Au", "4e", 0, 0, 0.333]]}}, "values": {"volume_Å3_per_atom": 19.61, "density_g_per_cm3": 15.84, "formation_energy_eV_per_atom": -0.873, "band_gap_eV": 0.0, "magnetic_order_without_4f_moments": "none"}, "measured": ["Measured at an unlisted temperature: a = 3.662 Å and c = 8.920 Å (Atoji, The Journal of Chemical Physics, 1972; COD 1510393). The relaxed volume is 1.6% smaller. In the measured cell, the relaxed fractional coordinates put every atom within 0.01 Å of its measured place."], "notes_on_the_results": {"notes": ["Relaxed ErAu₂: space group I4/mmm, 3 atoms in the primitive cell, 19.61 Å³ per atom, 15.84 g/cm³", "Neighbours: Er has 10 Au (2 at 2.96 and 8 at 2.97 Å) and 4 Er at 3.64 Å. Au has 5 Au (1 at 2.94 and 4 at 2.98 Å) and 5 Er (1 at 2.96 and 4 at 2.97 Å).", "Formation energy: −0.873 eV per atom, from hcp Er (space group P6_3/mmc) and fcc Au (space group Fm-3m).", "Magnetism: no moments. No lower state came from starting with parallel spins. Er's 4f moment is left out, since its 4f electrons are held in the core.", "Band gap (MS2): none, so it is a metal. The density of states at the Fermi level, averaged over about 0.1 eV, is 0.32 per eV per atom."]}, "run_times": {"this_calculation": ["VASP, MS2 single point, 3 runs (3 atoms, light settings): from 26 s (75 k-points, spin-polarised) to 90 s (400 k-points, spin-polarised) on 4 vCPUs (AMD EPYC), summing to 2.5 min.", "The learned potential PET-OMat, finite-difference Hessian to precondition DFT's relaxation, 2 runs (3 atoms): 9 to 12 s each on 4 vCPUs.", "VASP, MS2 relaxation (3 atoms, 400 k-points, 4 steps): 3.1 min on 4 vCPUs (AMD EPYC).", "VASP, MS2 relaxation (3 atoms, 1,944 k-points, 3 steps): 2.1 min on 16 vCPUs (AMD EPYC).", "VASP, MS2 single point with band energies (3 atoms, 864 k-points, bands at 184 k-points): 2.3 min on 4 vCPUs (AMD EPYC).", "Together these used 66 vCPU-minutes."]}}